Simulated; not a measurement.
{"material": "amorphous Lu₀.₇Hf₀.₃O₁.₆₅ on Si", "family": "amorphous insulators on silicon, germanium and other cubic channels", "design": {"channel": "Si", "host": "Lu", "guest": "Hf", "share": 0.3, "nitrogen": 0}, "what": "one periodic stack of amorphous Lu₀.₇Hf₀.₃O₁.₆₅ and Si(001), with two interfaces", "formula": "Hf12Lu28O82Si88", "method": "A stack is periodic, with two abrupt interfaces on Si(001), and has no native oxide, interlayer, hydrogen or fixed charge. The insulator has just enough extra anions to take the electrons of the faces' cut bonds. The insulator was melted and quenched between the faces by the learned potential PET-MAD, with every mass set to 25 u, under restraints that keep the channel whole, its back bonds free of anions, the anions apart and the film unpolarised. Then r²SCAN relaxed it for up to about eight steps at one k-point, with the channel's inner planes held, and lined up the two sides by the potentials at their atoms. The insulator's edges are medians over 6 cells of the glass alone, which PET-MAD quenched and r²SCAN relaxed. They are from PBE0 with 1/ε∞ of exact exchange, in one snapshot of PET-MAD's zero-point and 300 K vibrations. The channel's edges are HSE06's at r²SCAN's lattice, with the valence edge raised as spin–orbit coupling raises r²SCAN's. The code is our DFT code, but for the channel's lattice and spin–orbit shift and the glass's ε∞, which are VASP's.", "check_against_measurements": {"summary": "This method failed its check, against internal photoemission from one group on 12 channels and photoemission from seven groups on silicon. Between channels, a change in the insulator's conduction edge over the channel's valence edge was 0.68 eV off (root mean square), where 0.5 was allowed and predicting no change gives 0.70. A change of insulator was 0.69 eV off for electrons, against 0.64, and 0.87 for holes, against 0.92. Without silica, both were about twice as far off as predicting no change. Against internal photoemission, the conduction edges of insulators other than silica lay 0.5 eV too low on silicon, on average, and 0.5 eV too high on germanium. Barriers for holes were 0.7 eV too high on average, and Al₂O₃'s and HfO₂'s on silicon 0.9 to 2.3 eV too high. Nine of the alloy channels weren't compared, SiGe among them. The channel's gap, which the barrier for electrons subtracts, is unchecked, as are the density, the permittivity and the bonds.", "properties": {}}, "caveats": ["The potential feels no long-range field, and it sets where the ions near the interface end up, and so the interface's dipole. Melting eight pairs again in r²SCAN moved their mean barriers by up to 0.7 eV, and the standard errors leave that out.", "A stack has a gap if r²SCAN gives it over 0.3 eV at its one k-point. The others are averaged in, and the mean is unsound if they are the majority.", "By our own rule, a cell is partly crystallised if its cations' strongest Bragg peak is over half a perfect crystal's. Glassy ones have 0.15 to 0.4 of it, and some lie between.", "The hybrid's gaps of these glasses can miss those of real films by about 2 eV either way. Silica's is 9.9 eV against a measured 8.9 (Afanas'ev and Stesmans, 2000)."], "against_photoemission": "This very pair wasn't compared. In the check's Lu₂O₃ on Si, the insulator's conduction edge over the channel's valence edge is 0.32 eV below one group's measured value, and the barrier for holes is 0.57 eV above what follows from that group's gap of the insulator. This design may miss by another amount.", "this_stack": {"electron_barrier_ev": 1.408, "hole_barrier_ev": 3.268, "r2scan_gap_at_one_k_point_ev": 1.117}, "mean_of_all_stacks": {"electron_barrier_ev": 1.542, "hole_barrier_ev": 3.132, "percent_with_a_gap": 100.0}, "partly_crystallised": false, "strongest_bragg_peak_of_the_cations": 0.363, "mean_atom_of_the_channel_faces": {"bonds_to_insulator_anions": 2.0, "bonds_to_insulator_cations": 0.0, "bonds_along_the_face": 0.0, "share_with_under_four_bonds": 0.0}, "largest_force_left_ev_angstrom": 0.044, "quench_ps": 14.4, "structure_from_learned_potential": {"lattice_angstrom": [[10.88, 0.0, 0.0], [0.0, 10.88, 0.0], [0.0, 0.0, 29.367]], "sites_fractional": [["Si", 0.0223, 0.015, 0.4636], ["Si", 0.2366, 0.2166, 0.4649], ["Si", 0.9809, 0.471, 0.4608], ["Si", 0.2669, 0.7703, 0.4661], ["Si", 0.4765, 0.9765, 0.4636], ["Si", 0.764, 0.2719, 0.4638], ["Si", 0.5171, 0.4999, 0.4657], ["Si", 0.7284, 0.7017, 0.4704], ["Si", 0.1296, 0.3652, 0.4186], ["Si", 0.375, 0.117, 0.4154], ["Si", 0.129, 0.8745, 0.4169], ["Si", 0.3755, 0.6211, 0.4218], ["Si", 0.6251, 0.373, 0.4149], ["Si", 0.8739, 0.1229, 0.42], ["Si", 0.6283, 0.8635, 0.4234], ["Si", 0.8748, 0.6197, 0.4181], ["Si", 0.9986, 0.2465, 0.3713], ["Si", 0.2481, 0.9979, 0.369], ["Si", 0.999, 0.7495, 0.3722], ["Si", 0.2505, 0.4994, 0.373], ["Si", 0.4987, 0.2476, 0.3706], ["Si", 0.7478, 0.9956, 0.374], ["Si", 0.4995, 0.7467, 0.3732], ["Si", 0.7502, 0.4993, 0.3697], ["Si", 0.125, 0.125, 0.3242], ["Si", 0.375, 0.375, 0.3242], ["Si", 0.125, 0.625, 0.3242], ["Si", 0.375, 0.875, 0.3242], ["Si", 0.625, 0.125, 0.3242], ["Si", 0.875, 0.375, 0.3242], ["Si", 0.625, 0.625, 0.3242], ["Si", 0.875, 0.875, 0.3242], ["Si", 0.0, 0.0, 0.2779], ["Si", 0.25, 0.25, 0.2779], ["Si", 0.0, 0.5, 0.2779], ["Si", 0.25, 0.75, 0.2779], ["Si", 0.5, 0.0, 0.2779], ["Si", 0.75, 0.25, 0.2779], ["Si", 0.5, 0.5, 0.2779], ["Si", 0.75, 0.75, 0.2779], ["Si", 0.125, 0.375, 0.2315], ["Si", 0.375, 0.125, 0.2315], ["Si", 0.125, 0.875, 0.2315], ["Si", 0.375, 0.625, 0.2315], ["Si", 0.625, 0.375, 0.2315], ["Si", 0.875, 0.125, 0.2315], ["Si", 0.625, 0.875, 0.2315], ["Si", 0.875, 0.625, 0.2315], ["Si", 0.0, 0.25, 0.1852], ["Si", 0.25, 0.0, 0.1852], ["Si", 0.0, 0.75, 0.1852], ["Si", 0.25, 0.5, 0.1852], ["Si", 0.5, 0.25, 0.1852], ["Si", 0.75, 0.0, 0.1852], ["Si", 0.5, 0.75, 0.1852], ["Si", 0.75, 0.5, 0.1852], ["Si", 0.125, 0.125, 0.1389], ["Si", 0.375, 0.375, 0.1389], ["Si", 0.125, 0.625, 0.1389], ["Si", 0.375, 0.875, 0.1389], ["Si", 0.625, 0.125, 0.1389], ["Si", 0.875, 0.375, 0.1389], ["Si", 0.625, 0.625, 0.1389], ["Si", 0.875, 0.875, 0.1389], ["Si", 0.0012, 0.9974, 0.0939], ["Si", 0.2496, 0.251, 0.0887], ["Si", 0.0015, 0.4978, 0.0906], ["Si", 0.2476, 0.7514, 0.0919], ["Si", 0.4931, 0.0062, 0.0908], ["Si", 0.7479, 0.2517, 0.0919], ["Si", 0.4968, 0.5026, 0.0931], ["Si", 0.7492, 0.7495, 0.0955], ["Si", 0.1335, 0.3877, 0.0399], ["Si", 0.3611, 0.1142, 0.0379], ["Si", 0.107, 0.8582, 0.0457], ["Si", 0.3815, 0.6374, 0.046], ["Si", 0.6096, 0.3683, 0.0465], ["Si", 0.886, 0.1323, 0.0492], ["Si", 0.6332, 0.8831, 0.0515], ["Si", 0.8577, 0.6141, 0.049], ["Si", 0.0229, 0.2372, 0.9991], ["Si", 0.1955, 0.9977, 0.9951], ["Si", 0.952, 0.7488, 0.9993], ["Si", 0.2855, 0.5049, 0.9939], ["Si", 0.468, 0.2721, 0.996], ["Si", 0.7797, 0.9852, 0.0072], ["Si", 0.531, 0.7505, 0.0035], ["Si", 0.7073, 0.5166, 0.0024], ["O", 0.257, 0.0027, 0.8207], ["O", 0.9065, 0.7879, 0.6118], ["O", 0.2308, 0.9354, 0.5783], ["Lu", 0.3239, 0.8154, 0.8144], ["Hf", 0.2991, 0.1543, 0.8642], ["Lu", 0.5021, 0.7152, 0.6311], ["O", 0.9704, 0.2464, 0.5539], ["O", 0.8646, 0.0464, 0.7005], ["Lu", 0.5534, 0.0273, 0.926], ["O", 0.0378, 0.5101, 0.5101], ["O", 0.4228, 0.6966, 0.864], ["O", 0.8914, 0.2879, 0.859], ["Hf", 0.487, 0.196, 0.6495], ["Hf", 0.2818, 0.0741, 0.7542], ["O", 0.5027, 0.062, 0.768], ["O", 0.4277, 0.8969, 0.6443], ["O", 0.616, 0.55, 0.6368], ["Lu", 0.0065, 0.6841, 0.6656], ["O", 0.6681, 0.5146, 0.7372], ["O", 0.1874, 0.9144, 0.9483], ["O", 0.7485, 0.4588, 0.9529], ["O", 0.6028, 0.9358, 0.8623], ["O", 0.9058, 0.9688, 0.8938], ["O", 0.2768, 0.582, 0.9447], ["Lu", 0.7576, 0.4114, 0.6715], ["O", 0.6783, 0.8116, 0.7006], ["O", 0.1105, 0.0537, 0.7323], ["Hf", 0.0675, 0.3377, 0.8569], ["Hf", 0.1885, 0.4088, 0.7566], ["Hf", 0.8505, 0.5627, 0.9088], ["O", 0.5259, 0.2317, 0.9472], ["O", 0.0964, 0.5646, 0.6101], ["O", 0.9569, 0.6693, 0.9524], ["Lu", 0.3153, 0.7765, 0.9252], ["O", 0.3984, 0.7388, 0.5725], ["O", 0.4615, 0.7016, 0.711], ["Lu", 0.7165, 0.1608, 0.728], ["Lu", 0.4943, 0.2389, 0.5368], ["Hf", 0.6185, 0.0841, 0.8217], ["O", 0.5847, 0.3023, 0.7008], ["O", 0.9974, 0.5167, 0.8726], ["O", 0.1869, 0.4909, 0.8219], ["Lu", 0.4946, 0.4935, 0.693], ["Lu", 0.4252, 0.9349, 0.5671], ["Hf", 0.7689, 0.6724, 0.7375], ["O", 0.7537, 0.7044, 0.8876], ["O", 0.4891, 0.4508, 0.8443], ["O", 0.3244, 0.8882, 0.7409], ["O", 0.1264, 0.1176, 0.4814], ["O", 0.6603, 0.808, 0.6004], ["O", 0.8534, 0.2583, 0.6416], ["O", 0.8375, 0.45, 0.5867], ["O", 0.1488, 0.5533, 0.7072], ["Lu", 0.479, 0.3244, 0.7844], ["Lu", 0.0002, 0.1904, 0.6839], ["O", 0.9824, 0.8467, 0.8193], ["O", 0.6156, 0.0599, 0.6747], ["Lu", 0.7652, 0.6341, 0.5977], ["O", 0.8687, 0.3765, 0.4748], ["O", 0.7864, 0.7237, 0.521], ["O", 0.0977, 0.1004, 0.6314], ["O", 0.1923, 0.7223, 0.5094], ["Lu", 0.7626, 0.9292, 0.6517], ["Lu", 0.0878, 0.9452, 0.8758], ["O", 0.1138, 0.1207, 0.9853], ["Lu", 0.8451, 0.8868, 0.5527], ["Lu", 0.3188, 0.5088, 0.8731], ["Lu", 0.8342, 0.3901, 0.7941], ["Hf", 0.7927, 0.2231, 0.5787], ["O", 0.3634, 0.0302, 0.9055], ["O", 0.8472, 0.3062, 0.7272], ["O", 0.3582, 0.1052, 0.6927], ["O", 0.4785, 0.416, 0.5079], ["O", 0.6186, 0.6041, 0.4817], ["O", 0.6844, 0.1546, 0.8834], ["Lu", 0.6095, 0.3319, 0.8873], ["Lu", 0.6079, 0.6283, 0.8441], ["O", 0.8402, 0.5885, 0.6717], ["O", 0.1909, 0.7732, 0.8668], ["O", 0.2877, 0.2445, 0.7856], ["O", 0.177, 0.794, 0.6629], ["O", 0.7736, 0.0191, 0.7908], ["O", 0.7042, 0.2344, 0.5132], ["Lu", 0.5096, 0.9152, 0.711], ["O", 0.7876, 0.0435, 0.5886], ["O", 0.0381, 0.3347, 0.79], ["O", 0.4845, 0.8321, 0.9595], ["O", 0.1048, 0.1462, 0.8701], ["O", 0.6104, 0.2557, 0.5996], ["O", 0.3727, 0.8757, 0.4843], ["O", 0.5144, 0.0444, 0.5117], ["O", 0.4751, 0.2056, 0.8468], ["Lu", 0.8659, 0.1502, 0.9103], ["O", 0.3779, 0.3891, 0.9826], ["O", 0.2938, 0.2355, 0.5156], ["O", 0.1625, 0.3378, 0.5951], ["O", 0.9614, 0.2811, 0.9523], ["O", 0.2505, 0.3277, 0.8862], ["Hf", 0.2212, 0.4382, 0.6482], ["O", 0.9279, 0.7844, 0.7214], ["Lu", 0.9506, 0.9493, 0.7552], ["Lu", 0.2112, 0.7319, 0.5786], ["Hf", 0.278, 0.7025, 0.7105], ["O", 0.7298, 0.4764, 0.8601], ["O", 0.7263, 0.0522, 0.9625], ["Lu", 0.1499, 0.1495, 0.5641], ["O", 0.9767, 0.9604, 0.5116], ["O", 0.3682, 0.458, 0.7485], ["O", 0.6923, 0.7415, 0.7957], ["O", 0.3359, 0.5907, 0.6524], ["O", 0.87, 0.8729, 0.9909], ["O", 0.386, 0.3543, 0.6518], ["O", 0.2132, 0.7005, 0.7755], ["Hf", 0.0122, 0.4269, 0.5678], ["Lu", 0.2387, 0.9802, 0.6506], ["O", 0.6675, 0.2608, 0.7946], ["Lu", 0.0537, 0.6541, 0.8163], ["Lu", 0.7928, 0.8646, 0.8478], ["O", 0.3953, 0.1263, 0.5943], ["O", 0.8983, 0.5796, 0.7796], ["O", 0.1515, 0.32, 0.697], ["O", 0.6177, 0.6335, 0.9874]]}, "structure_after_r2scan": {"lattice_angstrom": [[10.88, 0.0, 0.0], [0.0, 10.88, 0.0], [0.0, 0.0, 29.367]], "sites_fractional": [["Si", 0.0234, 0.019, 0.4618], ["Si", 0.2394, 0.2174, 0.4631], ["Si", 0.9829, 0.4737, 0.4594], ["Si", 0.268, 0.7757, 0.4649], ["Si", 0.479, 0.9801, 0.4618], ["Si", 0.767, 0.2747, 0.4621], ["Si", 0.5189, 0.5036, 0.464], ["Si", 0.7315, 0.7047, 0.4689], ["Si", 0.1318, 0.3671, 0.4183], ["Si", 0.3767, 0.1186, 0.414], ["Si", 0.1292, 0.877, 0.4163], ["Si", 0.375, 0.6235, 0.422], ["Si", 0.6256, 0.3744, 0.4143], ["Si", 0.8753, 0.1256, 0.4189], ["Si", 0.6312, 0.866, 0.4232], ["Si", 0.8771, 0.6225, 0.4174], ["Si", 0.0005, 0.2486, 0.3708], ["Si", 0.2487, 0.9986, 0.3682], ["Si", 0.0003, 0.7512, 0.3713], ["Si", 0.2517, 0.5011, 0.3725], ["Si", 0.5002, 0.2493, 0.3697], ["Si", 0.7491, 0.9971, 0.3733], ["Si", 0.5004, 0.7478, 0.3731], ["Si", 0.7517, 0.5005, 0.3693], ["Si", 0.125, 0.125, 0.3242], ["Si", 0.375, 0.375, 0.3242], ["Si", 0.125, 0.625, 0.3242], ["Si", 0.375, 0.875, 0.3242], ["Si", 0.625, 0.125, 0.3242], ["Si", 0.875, 0.375, 0.3242], ["Si", 0.625, 0.625, 0.3242], ["Si", 0.875, 0.875, 0.3242], ["Si", 0.0, 0.0, 0.2779], ["Si", 0.25, 0.25, 0.2779], ["Si", 0.0, 0.5, 0.2779], ["Si", 0.25, 0.75, 0.2779], ["Si", 0.5, 0.0, 0.2779], ["Si", 0.75, 0.25, 0.2779], ["Si", 0.5, 0.5, 0.2779], ["Si", 0.75, 0.75, 0.2779], ["Si", 0.125, 0.375, 0.2315], ["Si", 0.375, 0.125, 0.2315], ["Si", 0.125, 0.875, 0.2315], ["Si", 0.375, 0.625, 0.2315], ["Si", 0.625, 0.375, 0.2315], ["Si", 0.875, 0.125, 0.2315], ["Si", 0.625, 0.875, 0.2315], ["Si", 0.875, 0.625, 0.2315], ["Si", 0.0, 0.25, 0.1852], ["Si", 0.25, 0.0, 0.1852], ["Si", 0.0, 0.75, 0.1852], ["Si", 0.25, 0.5, 0.1852], ["Si", 0.5, 0.25, 0.1852], ["Si", 0.75, 0.0, 0.1852], ["Si", 0.5, 0.75, 0.1852], ["Si", 0.75, 0.5, 0.1852], ["Si", 0.125, 0.125, 0.1389], ["Si", 0.375, 0.375, 0.1389], ["Si", 0.125, 0.625, 0.1389], ["Si", 0.375, 0.875, 0.1389], ["Si", 0.625, 0.125, 0.1389], ["Si", 0.875, 0.375, 0.1389], ["Si", 0.625, 0.625, 0.1389], ["Si", 0.875, 0.875, 0.1389], ["Si", 0.0009, 0.998, 0.0938], ["Si", 0.2499, 0.2521, 0.0889], ["Si", 0.0008, 0.4988, 0.0904], ["Si", 0.2469, 0.753, 0.0919], ["Si", 0.4935, 0.0067, 0.0906], ["Si", 0.7482, 0.2522, 0.092], ["Si", 0.497, 0.5043, 0.0929], ["Si", 0.7499, 0.749, 0.0951], ["Si", 0.1356, 0.3903, 0.04], ["Si", 0.3625, 0.1182, 0.0374], ["Si", 0.1091, 0.862, 0.0449], ["Si", 0.3829, 0.6418, 0.0457], ["Si", 0.6123, 0.372, 0.0463], ["Si", 0.8871, 0.1344, 0.0491], ["Si", 0.6365, 0.8864, 0.0511], ["Si", 0.859, 0.6152, 0.0474], ["Si", 0.0239, 0.2415, 0.9997], ["Si", 0.1966, 0.0053, 0.9953], ["Si", 0.9557, 0.7522, 0.9993], ["Si", 0.2884, 0.5076, 0.9943], ["Si", 0.4703, 0.2775, 0.9967], ["Si", 0.7846, 0.9871, 0.0063], ["Si", 0.5335, 0.7557, 0.0032], ["Si", 0.7055, 0.5206, 0.0008], ["O", 0.2721, 0.0147, 0.8207], ["O", 0.9169, 0.7955, 0.6111], ["O", 0.2317, 0.9498, 0.5779], ["Lu", 0.3318, 0.8253, 0.8151], ["Hf", 0.3083, 0.1661, 0.8649], ["Lu", 0.505, 0.7265, 0.6287], ["O", 0.9773, 0.2563, 0.5523], ["O", 0.8736, 0.058, 0.701], ["Lu", 0.5585, 0.0341, 0.927], ["O", 0.0395, 0.5148, 0.5086], ["O", 0.4299, 0.7076, 0.8652], ["O", 0.9002, 0.2967, 0.8585], ["Hf", 0.4959, 0.2067, 0.6484], ["Hf", 0.295, 0.0861, 0.7543], ["O", 0.5138, 0.0707, 0.7675], ["O", 0.4342, 0.9095, 0.6426], ["O", 0.6219, 0.5612, 0.6358], ["Lu", 0.0143, 0.6928, 0.6665], ["O", 0.6734, 0.5255, 0.7378], ["O", 0.1928, 0.9221, 0.9478], ["O", 0.7418, 0.4641, 0.9495], ["O", 0.6128, 0.9495, 0.8627], ["O", 0.9144, 0.9812, 0.8932], ["O", 0.2783, 0.5873, 0.9451], ["Lu", 0.767, 0.4194, 0.6697], ["O", 0.6873, 0.8233, 0.7007], ["O", 0.1237, 0.063, 0.7313], ["Hf", 0.0749, 0.3459, 0.8553], ["Hf", 0.1974, 0.4211, 0.7556], ["Hf", 0.8586, 0.5684, 0.9087], ["O", 0.5329, 0.2367, 0.9485], ["O", 0.1011, 0.5752, 0.6095], ["O", 0.9653, 0.6728, 0.9521], ["Lu", 0.3189, 0.7807, 0.9269], ["O", 0.3971, 0.7514, 0.5712], ["O", 0.4701, 0.7134, 0.7086], ["Lu", 0.723, 0.1718, 0.7276], ["Lu", 0.5015, 0.2454, 0.5354], ["Hf", 0.6276, 0.0985, 0.8221], ["O", 0.5973, 0.3146, 0.6972], ["O", 0.0038, 0.5255, 0.8711], ["O", 0.1952, 0.5032, 0.8207], ["Lu", 0.503, 0.504, 0.6921], ["Lu", 0.4252, 0.9468, 0.5658], ["Hf", 0.7746, 0.6827, 0.7377], ["O", 0.7666, 0.7128, 0.8871], ["O", 0.4961, 0.4637, 0.8472], ["O", 0.3341, 0.898, 0.7404], ["O", 0.1285, 0.1199, 0.4804], ["O", 0.6682, 0.8179, 0.5996], ["O", 0.8652, 0.2676, 0.64], ["O", 0.8442, 0.4597, 0.5869], ["O", 0.156, 0.5656, 0.7066], ["Lu", 0.4881, 0.3433, 0.7871], ["Lu", 0.0088, 0.2023, 0.6844], ["O", 0.9901, 0.8575, 0.8194], ["O", 0.6252, 0.0699, 0.6733], ["Lu", 0.7721, 0.6431, 0.5982], ["O", 0.8692, 0.3813, 0.4731], ["O", 0.7889, 0.7256, 0.52], ["O", 0.1054, 0.1143, 0.6315], ["O", 0.1923, 0.7315, 0.5087], ["Lu", 0.7755, 0.9388, 0.6525], ["Lu", 0.0968, 0.9569, 0.877], ["O", 0.1108, 0.1244, 0.9822], ["Lu", 0.8453, 0.8908, 0.5521], ["Lu", 0.3223, 0.5202, 0.8737], ["Lu", 0.8412, 0.4025, 0.7938], ["Hf", 0.8006, 0.2291, 0.5777], ["O", 0.3694, 0.0457, 0.9071], ["O", 0.8556, 0.3174, 0.726], ["O", 0.369, 0.1153, 0.6921], ["O", 0.4825, 0.422, 0.5072], ["O", 0.6203, 0.6085, 0.479], ["O", 0.6907, 0.1712, 0.8836], ["Lu", 0.6179, 0.347, 0.8918], ["Lu", 0.6168, 0.6409, 0.8455], ["O", 0.8458, 0.5995, 0.672], ["O", 0.1981, 0.7821, 0.8669], ["O", 0.2976, 0.2583, 0.784], ["O", 0.1836, 0.8051, 0.6632], ["O", 0.7835, 0.0308, 0.7915], ["O", 0.7096, 0.2374, 0.5122], ["Lu", 0.5183, 0.9257, 0.71], ["O", 0.7983, 0.0514, 0.5888], ["O", 0.0459, 0.3465, 0.7884], ["O", 0.4886, 0.84, 0.959], ["O", 0.1137, 0.1557, 0.8681], ["O", 0.6193, 0.2638, 0.5981], ["O", 0.3734, 0.8815, 0.4825], ["O", 0.5177, 0.0497, 0.5097], ["O", 0.4824, 0.218, 0.8463], ["Lu", 0.8707, 0.1601, 0.9112], ["O", 0.382, 0.3942, 0.9805], ["O", 0.2997, 0.2375, 0.5134], ["O", 0.1715, 0.3495, 0.5933], ["O", 0.9604, 0.2924, 0.9538], ["O", 0.2568, 0.3392, 0.8854], ["Hf", 0.2298, 0.4484, 0.6468], ["O", 0.9335, 0.7982, 0.7208], ["Lu", 0.961, 0.961, 0.7556], ["Lu", 0.2095, 0.7458, 0.5778], ["Hf", 0.2863, 0.714, 0.7104], ["O", 0.7384, 0.4862, 0.8584], ["O", 0.7335, 0.056, 0.9612], ["Lu", 0.1567, 0.1602, 0.5636], ["O", 0.9722, 0.9635, 0.5089], ["O", 0.3769, 0.4721, 0.7479], ["O", 0.6989, 0.7521, 0.796], ["O", 0.3428, 0.601, 0.6516], ["O", 0.8721, 0.8742, 0.9884], ["O", 0.3939, 0.3645, 0.651], ["O", 0.2185, 0.714, 0.7751], ["Hf", 0.0182, 0.4362, 0.5673], ["Lu", 0.2443, 0.9924, 0.6517], ["O", 0.6749, 0.2725, 0.7926], ["Lu", 0.0608, 0.6656, 0.8165], ["Lu", 0.8011, 0.8764, 0.8479], ["O", 0.4022, 0.1388, 0.5932], ["O", 0.9066, 0.5917, 0.7785], ["O", 0.1584, 0.3336, 0.6958], ["O", 0.6162, 0.6375, 0.9847]]}, "definitions": "The barrier for holes is the channel's valence edge less the insulator's, and that for electrons is the insulator's conduction edge less the channel's. By our own rule, the glass's valence edge passes over one filled level for every 20 anions, which in oxides usually puts it 0.2 to 0.7 eV under the highest, and with nitrogen can put it further. Its conduction edge passes over up to as many empty levels that are spread over fewer than ten atoms.", "run_times": ["r²SCAN and HSE06 on the channel's crystal in our DFT code (8 atoms): 26 s on 16 vCPUs (Intel Xeon).", "melt, quench and vibrations of the glass with PET-MAD, 6 runs (98 atoms): 1,496 to 2,487 s each on 4 vCPUs (AMD EPYC, Intel Xeon).", "r²SCAN relaxation of the glass in our DFT code, 6 runs (98 atoms): 164 to 827 s each on 16 vCPUs (AMD EPYC, Intel Xeon).", "levels of the glass in our DFT code, once with HSE06 and twice with dielectric-dependent PBE0, 6 runs (98 atoms): 479 to 1,295 s each on 16 vCPUs (AMD EPYC, Intel Xeon).", "melt and quench of the insulator on the channel with PET-MAD, 10 runs (210 atoms): 460 to 1,315 s each on 16 vCPUs (AMD EPYC, Intel Xeon).", "r²SCAN relaxation of the stack in our DFT code, 10 runs (210 atoms): 131 to 316 s each on 16 vCPUs (AMD EPYC, Intel Xeon)."]}